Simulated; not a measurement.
{"formula": "BaSiTe3", "space_group": "P-1", "property": "effective masses", "method": {"name": "r²SCAN+rVV10 without spin–orbit coupling or phonons, as the bare bands' conductivity masses, averaged over each edge's carriers at 300 K", "program": "The DFT code and BoltzTraP2 26.3.1", "known_error": "In our tests against HSE06 with spin–orbit coupling, r²SCAN's mean masses were 8% off for the electrons of 12 semiconductors and 13% off for the holes of nine, which were mostly too light."}, "notes": ["A carrier's mass is the harmonic mean over directions.", "The distance to the next band is the least at one k-point, among the states within 0.1 eV of the edge.", "Spin–orbit coupling on its heavy atoms can change the masses markedly.", "The remaining notes are on the crystal's structure and ground state.", "Without spin–orbit coupling, a narrow gap in r²SCAN+rVV10 of a compound of Sb, Te, Hg or Tl can be too wide as well as too narrow.", "With spin–orbit coupling a gap in r²SCAN+rVV10 is usually too narrow, so it needn't be nearer the real one than the gap without."], "values": {"electron_mass_mₑ": 1.0, "electron_masses_by_direction_mₑ": {"at 13° from b": 0.57, "at 19° from [101]": 1.6, "at 23° from the normal to the bc plane": 1.8}, "electron_density_of_states_mass_mₑ": 1.7, "effective_density_of_conduction_states_at_300_K_per_cm3": 5.7e+19, "conduction_bottom_at": "Γ", "distance_to_the_next_conduction_band_eV": 0.31, "hole_mass_mₑ": 0.71, "hole_masses_by_direction_mₑ": {"at 17° from b": 0.32, "at 17° from [1−11]": 1.1, "at 16° from [10−1]": 4.8}, "hole_density_of_states_mass_mₑ": 1.8, "effective_density_of_valence_states_at_300_K_per_cm3": 6e+19, "valence_top_at": "Γ", "distance_to_the_next_valence_band_eV": 0.21}, "structure": {"cell": {"a": 5.687, "b": 7.865, "c": 8.111, "alpha": 79.79, "beta": 86.97, "gamma": 88.45}, "sites": [["Ba", "2i", 0.2344, 0.1646, 0.182], ["Si", "2i", 0.0003, 0.3271, 0.6556], ["Te", "2i", 0.2243, 0.608, 0.615], ["Te", "2i", 0.2399, 0.7026, 0.0779], ["Te", "2i", 0.2644, 0.0784, 0.6337]], "relaxed_in": "r²SCAN+rVV10", "starting_structure": "a calculated one from the Alexandria database"}, "ground_state": {"method": "r²SCAN+rVV10", "program": "dft", "energy_above_hull_meV_per_atom": 65, "magnetic_order": "none"}, "run_times": {"this_property": ["r²SCAN+rVV10 single point with band energies, 5 runs (10 atoms, 36 k-points): from 11 s (bands at 76 k-points) to 21 s (bands at 320 k-points) on 16 vCPUs (AMD EPYC), summing to 88 s.", "r²SCAN+rVV10 single point with band energies (10 atoms, 36 k-points, bands at 1 k-point): 12 s on 4 vCPUs (AMD EPYC).", "BoltzTraP2, band interpolation and Boltzmann transport (10 atoms, 5 bands, 576 irreducible k-points): 7 s on 4 vCPUs (AMD EPYC).", "Together these used 25 vCPU-minutes."]}}